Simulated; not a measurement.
{"formula": "Ba2InGe", "space_group": "Amm2", "property": "electric field gradients and quadrupole couplings", "method": {"name": "r²SCAN", "program": "dft", "known_error": "In our tests on 74 crystals, none a known magnet or with a U, 83 quadrupole couplings lay typically 10% from the measured ones, but small ones can be far off, and in four salts with nearly degenerate d orbitals Fe's Mössbauer splittings were mostly 1.6 to 3 times too large."}, "notes": ["The gradients are for atoms at rest. Vzz is the tensor's principal value of largest size. A coupling is the size of eQVzz/h, for the isotope's tabulated quadrupole moment Q (Stone, IAEA, INDC(NDS)-0833, 2021). A site's number counts its element's sites in the structure's order.", "Spin–orbit coupling is left out, which can move the gradients at and beside In. In our tests it moved some heavy elements' by next to nothing, and Bi's in Bi₂Se₃ by over half.", "The gradients are those of the magnetic state, whose order, uneven filling of the orbitals or slight distortion can give a site a gradient or an asymmetry that the structure's symmetry forbids. Where it makes a site's atoms differ, the largest is given. An NQR line leaves out the hyperfine field of that order, which would split it."], "caution": "Some of these results are doubtful; see the notes after them.", "values": {"sites": {"Ba1": {"Vzz_1e21_V_per_m2": 3.1, "asymmetry": 0.47, "isotope": "137Ba", "quadrupole_coupling_size_MHz": 17.7, "highest_NQR_line_MHz": 9.16}, "Ba2": {"Vzz_1e21_V_per_m2": -1.1, "asymmetry": 0.81, "isotope": "137Ba", "quadrupole_coupling_size_MHz": 6.26, "highest_NQR_line_MHz": 3.45}, "In": {"Vzz_1e21_V_per_m2": -5.49, "asymmetry": 0.34, "Vzz_axis": "along c", "isotope": "115In", "quadrupole_coupling_size_MHz": 102, "highest_NQR_line_MHz": 16.9}, "Ge": {"Vzz_1e21_V_per_m2": -5.63, "asymmetry": 0.75, "isotope": "73Ge", "quadrupole_coupling_size_MHz": 26.7, "highest_NQR_line_MHz": 4.24}}}, "structure": {"cell": {"a": 4.577, "b": 5.127, "c": 12.727}, "sites": [["Ba", "2a", 0, 0, 0], ["Ba", "2b", 0.5, 0, 0.2778], ["In", "2a", 0, 0, 0.6997], ["Ge", "2b", 0.5, 0, 0.5682]], "relaxed_in": "r²SCAN", "starting_structure": "a guess, made by putting other elements into a known structure and scaling its cell"}, "ground_state": {"method": "r²SCAN", "program": "dft", "energy_above_hull_meV_per_atom": 28, "magnetic_order": "ferromagnetic", "kind_of_order_is_decided_in_this_method": false}, "notes_on_the_results": {"notes": ["By Löwdin's projections, In's p orbital along the axis of Vzz holds 0.80 electrons, and the two across it 0.68 each on average. These counts move charge from anions to cations, so they compare only between sites with like neighbours, and to about 0.03 electron. In our tests an imbalance of under 0.2 electron followed the gradient poorly.", "At Ba1, Ba2 and Ge, a coarser mesh of k-points may change the gradient by up to a quarter, or by 0.04 × 10²¹ V/m² where it is small.", "Where the asymmetry is near 1, Vzz's sign and axis say little.", "The remaining notes are on the crystal's structure and ground state.", "Another structure of this formula, one from Alexandria in space group P2_1/m, lies 6 meV per atom below the crystal.", "The magnetic order is undecided, since no order with opposed spins was tried. DFT often gives a metal weak moments that the real one lacks, so this one's may not be real."]}, "run_times": {"this_property": ["r²SCAN single point with electric field gradients, 2 runs (4 atoms, spin-polarised): 69 s (2,646 k-points) and 90 s (6,804 k-points) on 16 vCPUs (AMD EPYC).", "r²SCAN single point (4 atoms, 1,408 k-points, spin-polarised): 50 s on 16 vCPUs (AMD EPYC).", "Together these used 56 vCPU-minutes."]}}